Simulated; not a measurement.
{"formula": "Sr3Fe3NbSi2O14", "space_group": "P321", "property": "vacancy", "of": {"defect": "O vacancy", "charge": 0}, "method": {"name": "r²SCAN+U (U = 2.5 eV on Fe) supercell, relaxed in a fixed cell", "program": "dft", "known_error": ""}, "notes": ["Only the neutral defect was calculated, though in a crystal with a gap a charged one may cost less.", "An element's sites are numbered in the order in which the structure lists them.", "The remaining notes are on the crystal's structure and ground state.", "In our tests on oxides, the gap in r²SCAN with a U missed measured ones by 0.5 eV on average, and was about as often too wide as too narrow.", "r²SCAN+U can choose the wrong magnetic order, or give one to a crystal that really has none."], "caution": "The crystal's structure or ground state is in some doubt; see the notes after the results.", "structure": {"cell": {"a": 8.321, "c": 5.141}, "sites": [["Sr", "3e", 0.4302, 0, 0], ["Fe", "3f", 0.7519, 0, 0.5], ["Nb", "1a", 0, 0, 0], ["Si", "2d", "1/3", "2/3", 0.4605], ["O", "2d", "1/3", "2/3", 0.7718], ["O", "6g", 0.0842, 0.2188, 0.7689], ["O", "6g", 0.1669, 0.6923, 0.3289]], "relaxed_in": "r²SCAN+U (U = 2.5 eV on Fe)", "starting_structure": "a calculated one from the Materials Cloud three-dimensional crystals database, as copied in the data set Massive Atomic Diversity"}, "values": {"formation_energy_with_its_atom_put_in_its_element_eV": null, "element_as": null, "change_of_net_moment_muB": null}, "ground_state": {"method": "r²SCAN+U", "program": "dft", "energy_above_hull_meV_per_atom": 13, "magnetic_order": "ferrimagnetic", "kind_of_order_is_decided_in_this_method": false}, "notes_on_the_results": {"notes": ["Its energy isn't settled. Of the 102 atoms over 5.0 Å away, it moves 3 by more than the 0.5 Å that is allowed. The largest such move is O's 0.53 Å, so the supercell may be too small for it, or the crystal unstable. In a supercell of 138 atoms that repeats every 10.3 Å, the calculation gave 3.88 eV for the vacancy on O2, against O₂'s fitted energy. The cell's net moment changed by −2.00 μB. A lone vacancy's energy in this crystal may be very different, so nothing here counts as a value. A learned potential (PET-OMat) finds the crystal itself ready to distort, which may be its own error, so DFT started from the undistorted crystal. Other minima weren't looked for, and one may be lower.", "The remaining notes are on the crystal's structure and ground state.", "The magnetic order is undecided, since most of the net moment is that of Fe spins, alone or in chains or layers, on which the other spins' couplings largely cancel, and no order was obtained that differs only in that these alternate.", "A non-collinear magnetic order, of which none was calculated, is likely to be lower.", "In its magnetic order, a distortion shifts atoms by up to 0.02 Å, which is averaged out in the structure that is given."]}, "run_times": {"this_property": ["The learned potential PET-OMat, relaxations of a supercell with a vacancy (137 atoms, 7 defect positions): 5.1 min on 16 vCPUs (Intel Xeon).", "r²SCAN+U relaxation in a fixed cell, 22 runs (6 k-points, spin-polarised): from 4.2 min (137 atoms, 9 steps) to 24 min (137 atoms, 17 steps) on 16 vCPUs, summing to 4.5 h.", "r²SCAN+U single point (23 atoms, 36 k-points, spin-polarised): 46 s on 4 vCPUs (Intel Xeon).", "r²SCAN+U single point, 5 runs (spin-polarised): from 33 s (23 atoms, 72 k-points) to 6.5 min (137 atoms, 12 k-points) on 16 vCPUs (Intel Xeon), summing to 23 min.", "Together these used 80 vCPU-hours.", "Its runs, timed or not, include those on the perfect crystal, but not any shared ones behind its element's energy."]}}